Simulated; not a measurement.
{"formula": "Mo3Te4Se2", "space_group": "P-6m2", "property": "infrared spectrum", "method": {"name": "r²SCAN+rVV10, from the harmonic vibrations at Γ and the Born charges, with the response to a field in r²SCAN", "program": "dft", "known_error": "In our tests of r²SCAN on 200 measured infrared and Raman lines of 41 crystals, half of the frequencies were within 1.6% and nine in ten within 7%, soft ones worst, but no intensity was compared with a measurement."}, "notes": ["By symmetry, the optical modes are 4A1′ + 4E″, seen in Raman spectra alone; 4A2″, seen in infrared spectra alone; and 4E′, seen in both Raman and infrared spectra.", "Only a few kinds of bond are examined in naming a mode's motion, so it may also stretch others.", "The lines are at their harmonic, transverse frequencies. Stability away from Γ wasn't calculated. Intensities are areas, averaged over directions and for a mole of the formula as it's written. A relative one has the largest as 100, and is null where symmetry forbids the line. Brackets give the direction of the field that is absorbed. Only the main shares of the kinetic energy are given.", "The values leave out spin–orbit coupling.", "The remaining notes are on the crystal's structure and ground state.", "With spin–orbit coupling a gap in r²SCAN+rVV10 is usually too narrow, so it needn't be nearer the real one than the gap without."], "caution": "Some of these results are doubtful; see the notes after them.", "structure": {"cell": {"a": 3.457, "c": 21.454}, "sites": [["Mo", "1a", 0, 0, 0], ["Mo", "2h", "1/3", "2/3", 0.3162], ["Te", "2g", 0, 0, 0.2311], ["Te", "2g", 0, 0, 0.4014], ["Se", "2h", "1/3", "2/3", 0.0751]], "relaxed_in": "r²SCAN+rVV10", "starting_structure": "a calculated one from the Alexandria database"}, "values": {"infrared_active_lines": 8, "strongest_line_cm-1": 241, "its_intensity_km_per_mol": 567, "total_intensity_km_per_mol": 678, "highest_polar_longitudinal_frequency_cm-1": 337, "lines": [{"frequency_cm-1": 5, "symmetry": "E″", "relative_intensity": null, "raman_active": true, "kinetic_energy": "Te 73%, Mo 27%"}, {"frequency_cm-1": 21, "symmetry": "E′ (⊥ c)", "relative_intensity": 0, "raman_active": true, "kinetic_energy": "Se 46%, Mo 35%, Te 19%"}, {"frequency_cm-1": 28, "symmetry": "A1′", "relative_intensity": null, "raman_active": true, "kinetic_energy": "Te 73%, Mo 27%"}, {"frequency_cm-1": 36, "symmetry": "A2″ (∥ c)", "relative_intensity": 0, "raman_active": false, "kinetic_energy": "Se 46%, Mo 35%, Te 19%"}, {"frequency_cm-1": 120, "symmetry": "E″", "relative_intensity": null, "raman_active": true, "kinetic_energy": "Te 100%"}, {"frequency_cm-1": 120, "symmetry": "E′ (⊥ c)", "relative_intensity": 0, "raman_active": true, "kinetic_energy": "Te 100%"}, {"frequency_cm-1": 160, "symmetry": "E″", "relative_intensity": null, "raman_active": true, "kinetic_energy": "Se 100%"}, {"frequency_cm-1": 176, "symmetry": "A2″ (∥ c)", "relative_intensity": 0, "raman_active": false, "kinetic_energy": "Te 100%"}, {"frequency_cm-1": 177, "symmetry": "A1′", "relative_intensity": null, "raman_active": true, "kinetic_energy": "Te 100%"}, {"frequency_cm-1": 241, "symmetry": "A1′", "relative_intensity": null, "raman_active": true, "kinetic_energy": "Se 100%", "motion": "stretches Mo–Se"}, {"frequency_cm-1": 241, "symmetry": "E″", "relative_intensity": null, "raman_active": true, "kinetic_energy": "Mo 73%, Te 27%", "motion": "stretches Mo–Te"}, {"frequency_cm-1": 241, "symmetry": "E′ (⊥ c)", "relative_intensity": 100, "raman_active": true, "kinetic_energy": "Mo 73%, Te 27%", "motion": "stretches Mo–Te"}, {"frequency_cm-1": 268, "symmetry": "E′ (⊥ c)", "relative_intensity": 12, "raman_active": true, "kinetic_energy": "Mo 62%, Se 38%", "motion": "stretches Mo–Se"}, {"frequency_cm-1": 295, "symmetry": "A2″ (∥ c)", "relative_intensity": 5, "raman_active": false, "kinetic_energy": "Mo 73%, Te 27%", "motion": "stretches Mo–Te"}, {"frequency_cm-1": 296, "symmetry": "A1′", "relative_intensity": null, "raman_active": true, "kinetic_energy": "Mo 73%, Te 27%", "motion": "stretches Mo–Te"}, {"frequency_cm-1": 336, "symmetry": "A2″ (∥ c)", "relative_intensity": 3, "raman_active": false, "kinetic_energy": "Mo 62%, Se 38%", "motion": "stretches Mo–Se"}]}, "ground_state": {"method": "r²SCAN+rVV10", "program": "dft", "energy_above_hull_meV_per_atom": 39, "magnetic_order": "none"}, "notes_on_the_results": {"notes": ["The Born charges, as means over directions and each element's atoms, are −2.06 for Mo, 1.21 for Te and 0.67 for Se. A line's dipole needn't follow from the mean Born charges, since their principal values run from −3.19 to −0.96 for Mo and from 0.44 to 1.59 for Te.", "The lowest vibration at Γ, at 5 cm⁻¹, is too near zero to tell whether the crystal would distort.", "In this method a strain lowers the structure's energy, so it is mechanically unstable, and these values are for it undistorted.", "The remaining notes are on the crystal's structure and ground state.", "In r²SCAN+rVV10, a gap as narrow as this crystal's is often half the real one, or less."]}, "run_times": {"this_property": ["r²SCAN+rVV10 finite-difference Γ-point phonons with their ground state (9 atoms, 242 k-points): 3.9 min on 16 vCPUs (Intel Xeon).", "r²SCAN DFPT permittivity and Born charges with their ground state (9 atoms, 242 k-points, 1,600-point k-mesh for the field's response in a reduced basis): 7.2 min on 16 vCPUs (Intel Xeon).", "Together these used 3.0 vCPU-hours."]}}